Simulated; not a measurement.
{"formula": "Zr3ZnAl", "space_group": "Cmcm", "property": "Bader charges", "method": {"name": "r²SCAN, with Bader's analysis of the density", "program": "our DFT code", "known_error": "In our tests on over 100 crystals, our DFT code's and VASP's mean charges of an element differed by 0.01 e in the median, and by about 0.3 e at most, in perchlorates, where our DFT code's match a calculation with all the electrons."}, "notes": ["A Bader charge is not an oxidation state: in a salt it's usually smaller, and in an alloy it also counts how the atoms share the space.", "Our own script averages the atoms' charges, and gives any maximum of the density on a bond between two like atoms of a non-metal or metalloid to those atoms.", "Electrons between the atoms, as in an electride, count as an atom's unless the density has a maximum there."], "caution": "Some of these results are doubtful; see the notes after them.", "structure": {"cell": {"a": 4.753, "b": 17.729, "c": 4.753}, "sites": [["Zr", "4c", 0, 0.0561, 0.25], ["Zr", "4c", 0, 0.2499, 0.25], ["Zr", "4c", 0, 0.4433, 0.25], ["Zn", "4c", 0, 0.6524, 0.25], ["Al", "4c", 0, 0.8455, 0.25]], "relaxed_in": "r²SCAN", "starting_structure": "a calculated one from the Alexandria database"}, "values": {"mean_charges_e": {"Zr": null, "Zn": -0.97, "Al": -1.16}, "mean_basin_volumes_Å3": {"Zr": 18.4, "Zn": 20.2, "Al": 23.0}, "electrons_outside_the_atoms_per_formula_unit": null}, "ground_state": {"method": "r²SCAN", "program": "our DFT code", "energy_above_hull_meV_per_atom": 78, "magnetic_order": "none"}, "notes_on_the_results": {"notes": ["The density has maxima away from the nuclei, whose 0.32 electrons per formula unit belong to no atom.", "Some are so faint that a small change of the density could remove them. Zr has +0.82 e with them and about +0.71 without, so its charge is not settled."]}, "run_times": {"this_property": ["Our DFT code, r²SCAN single point with Bader charges (10 atoms, 448 k-points): 53 s on 4 vCPUs (AMD EPYC)."]}}